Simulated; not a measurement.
{"formula": "NaF", "space_group": "Fm-3m", "property": "the elastic constants, and the bulk, shear and Young's moduli", "method": {"name": "small strains, starting from the crystal as relaxed in PBE+D3", "program": "our DFT code", "run_in": "PBE+D3", "as_run": ["Our DFT code strained the relaxed crystal, in PBE+D3."], "in_general": "The cell is strained slightly along each independent direction, its atoms are relaxed, and the elastic constants are read from the stresses, in the ground state's own method and magnetic order. The moduli are Hill's means for a dense polycrystal at 0 K. They say how a perfect crystal gives at first, and nothing of when it yields or breaks. Our DFT code, VASP or ABINIT gives the forces and stresses, and our own scripts fit the constants to them. Outside our DFT code they also relax the atoms, and they correct VASP's stress for its cutoff."}, "notes": ["Our DFT code strained the relaxed crystal, in PBE+D3."], "structure": {"cell": {"a": 4.628}, "sites": [["Na", "4a", 0, 0, 0], ["F", "4b", 0.5, 0.5, 0.5]], "relaxed_in": "PBE+D3", "starting_structure": "a measured one from the Crystallography Open Database"}, "values": {"bulk_modulus_in_GPa": 50, "shear_modulus_in_GPa": 33, "Young's_modulus_in_GPa": 81}, "notes_on_the_results": {"notes": ["Elastic constants in GPa (atoms relaxed under strains of about 1%): C₁₁ = 109, C₁₂ = 20.8, C₄₄ = 26.8.", "A polycrystal, by Hill's mean: bulk modulus 50.2 GPa, shear modulus 32.8 GPa, Young's modulus 80.8 GPa, Poisson's ratio 0.23."]}, "run_times": {"this_calculation": ["Our DFT code, PBE+D3 relaxation in a fixed cell for the elastic constants, 2 runs (2 atoms, 9×9×9 k-mesh, 1 step): 1 s each on 4 vCPUs (Intel Xeon)."]}}